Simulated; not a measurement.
{"material": "amorphous Y₀.₇Hf₀.₃O₁.₄₁N₀.₁₆ on 4H-SiC", "family": "amorphous insulators on GaN and silicon carbide", "design": {"channel": "4H-SiC", "host": "Y", "guest": "Hf", "share": 0.3, "nitrogen": 0.1}, "what": "band alignment of amorphous Y₀.₇Hf₀.₃O₁.₄₁N₀.₁₆ on 4H-SiC(0001)", "method": "The line-up is the mean of 10 stacks in r²SCAN, and the insulator's edges are the median of 6 vibrating cells in dielectric-dependent PBE0. All were quenched with the learned potential PET-MAD. The channel's edges are HSE06's, with spin–orbit coupling. The code is our DFT code, but for the channel's lattice and spin–orbit shift and the permittivity, which are VASP's. The interfaces are abrupt, with no interlayer. A stack has a gap if r²SCAN gives it over 0.3 eV at its one k-point. The others are averaged in, and the barriers are unsound if they are the majority. The optical permittivity is from r²SCAN in VASP.", "check_against_measurements": {"summary": "Barriers for holes were compared with 18 photoemission values from three groups, mostly of simple oxides on GaN. A change of insulator within one group's values was 0.63 eV off, against 1.03 eV for predicting no change, but among the metal oxides alone it was hardly better than predicting no change. Barriers for electrons failed the same check (1.6 eV off, no better than no change), and oxynitrides, the interface's own dipole and the other properties are unchecked.", "properties": {"barrier for holes": {"bar": "missed, with an error in a change of 0.63 eV, where 0.5 was allowed and predicting no change gives 1.03", "least_change_taken_as_resolved": "0.65 eV"}}, "failed": {"barrier for electrons": "an error in a change of 1.63 eV, against a bar of 0.50 and 1.60 for predicting no change"}}, "known_limit": "Against 12 measured cases on GaN and SiC, ten of this method's conduction edges were within about 0.8 eV, as often high as low. MgO's was about 3 eV too low, and that of an oxide of Al and Ti 1.5 eV too high. So a change in the barrier for electrons between insulators was no better than predicting none.", "caveats": ["By our own rule, a cell is partly crystallised if its cations' strongest Bragg peak is over half a perfect crystal's. Glassy ones have 0.15 to 0.4 of it, and some lie between.", "The hybrid's gaps of these glasses can miss those of real films by about 2 eV either way. Silica's is 9.9 eV against a measured 8.9 (Afanas'ev and Stesmans, 2000), and MgO's barriers on GaN are 2.3 eV for holes and 0.1 for electrons, against a measured 1.2 and 2.8 (Supardan and colleagues, 2019)."], "percent_of_stacks_with_a_gap": 100.0, "channel_gap_ev": 3.137, "values": {"electron_barrier_ev": 0.064, "hole_barrier_ev": 1.825, "insulator_gap_ev": 5.026, "density_g_cm3": 6.248, "optical_permittivity": 4.072}, "standard_errors_of_sampling": {"electron_barrier_ev": 0.102, "hole_barrier_ev": 0.1, "insulator_gap_ev": 0.09, "density_g_cm3": 0.07, "optical_permittivity": 0.044}, "partly_crystallised_but_counted_with_the_rest": {"stacks": "3 of 10", "cells_of_the_glass": "0 of 6"}, "definitions": "The barrier for holes is the channel's valence edge less the insulator's, and that for electrons is the insulator's conduction edge less the channel's. By our own rule, the glass's valence edge passes over one filled level for every 20 anions, which in oxides usually puts it 0.2 to 0.7 eV under the highest, and with nitrogen can put it further. Its conduction edge passes over up to as many empty levels that are spread over fewer than ten atoms.", "run_times": ["r²SCAN and HSE06 on the channel's crystal in our DFT code (8 atoms): 8 s on 16 vCPUs (Intel Xeon).", "melt, quench and vibrations of the glass with PET-MAD, 6 runs (103 atoms): 1,022 to 2,383 s each on 4 vCPUs (AMD EPYC, Intel Xeon).", "r²SCAN relaxation of the glass in our DFT code, 6 runs (103 atoms): 270 to 509 s each on 16 vCPUs (AMD EPYC, Intel Xeon).", "levels of the glass in our DFT code, once with HSE06 and twice with dielectric-dependent PBE0, 6 runs (103 atoms): 287 to 366 s each on 16 vCPUs (AMD EPYC).", "melt and quench of the insulator on the channel with PET-MAD, 10 runs (272 atoms): 714 to 2,335 s each on 16 vCPUs (AMD EPYC, Intel Xeon).", "r²SCAN relaxation of the stack in our DFT code, 10 runs (368 atoms): 187 to 953 s each on 16 vCPUs (AMD EPYC, Intel Xeon)."]}